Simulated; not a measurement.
{"series": "Ions by the loss of O from Ir(O)X4, in the gas", "what_changes": "the ligand X", "about": "These values are gathered from the members' own records, and the series may have further members that aren't given here. A pair of members is compared in the methods that have both. The methods disagree on it if two put it in opposite orders, each by more than any stated margin, and it's otherwise too close to tell if one is within that margin. Signs are counted likewise. A percentage is null where the mean size is within the margin. Agreement between methods doesn't show that they're right.", "quantities": [{"quantity": "the threshold at 0 K of dissociative attachment, with the electron on what is lost, in eV", "methods_and_checks": ["A threshold is the least energy that an electron has to bring for the parts at rest, with no barrier or resonance calculated, and a negative one means that the step gives out energy. Single points in PySCF, in a triple-zeta basis with diffuse functions (quadruple zeta for CCSD(T)), on ωB97X-D3(BJ) structures, with a shared spin–orbit shift and, unless the value is vertical, zero-point energy. A member may never have been made. Each ion has the lowest form that any start reached. Other isomers weren't searched for, and may lie lower. Thresholds of attachment aren't checked against measurements."], "members": [{"member": "e⁻ + IrOF4 → IrF4 + O⁻ (X = F)", "note": "ωB97M-V is 0.38 eV from CCSD(T) for this value, so the main value is unsure.", "ωB97M-V": 0.97, "PBE0-D3(BJ)": 1.24, "r²SCAN-D4": 1.55, "B2GP-PLYP-D3(BJ)": 1.61, "CCSD(T)": 1.35}, {"member": "e⁻ + IrOCl4 → IrCl4 + O⁻ (X = Cl)", "ωB97M-V": 1.4, "PBE0-D3(BJ)": 1.56, "r²SCAN-D4": 1.82, "B2GP-PLYP-D3(BJ)": 1.9, "CCSD(T)": 1.73}, {"member": "e⁻ + IrOBr4 → IrBr4 + O⁻ (X = Br)", "note": "The methods disagree on the spin of IrBr4: the quartet is lower in r²SCAN-D4, by up to 0.08 eV. The relaxed IrBr4 is taken as the doublet in every method. ωB97M-V is 0.37 eV from CCSD(T) for this value, so the main value is unsure.", "ωB97M-V": 1.41, "PBE0-D3(BJ)": 1.65, "r²SCAN-D4": 2.0, "B2GP-PLYP-D3(BJ)": 1.88, "CCSD(T)": 1.78}], "agreement": {"margin": 0.05, "all methods": {"on_each_member's_sign": {"agree": 3, "disagree": 0}, "on_each_pair's_order": {"agree": 2, "disagree": 0, "too_close_to_tell": 1}}, "PBE0-D3(BJ) against ωB97M-V": {"on_each_member's_sign": {"agree": 3, "disagree": 0}, "on_each_pair's_order": {"agree": 2, "disagree": 0, "too_close_to_tell": 1}, "mean_difference": 0.223, "mean_absolute_difference_as_percent_of_the_mean_size": 17.7, "mean_absolute_difference_in_changes_between_members_as_percent_of_their_mean_size": 25.0}, "r²SCAN-D4 against ωB97M-V": {"on_each_member's_sign": {"agree": 3, "disagree": 0}, "on_each_pair's_order": {"agree": 2, "disagree": 0, "too_close_to_tell": 1}, "mean_difference": 0.53, "mean_absolute_difference_as_percent_of_the_mean_size": 42.1, "mean_absolute_difference_in_changes_between_members_as_percent_of_their_mean_size": 38.6}, "B2GP-PLYP-D3(BJ) against ωB97M-V": {"on_each_member's_sign": {"agree": 3, "disagree": 0}, "on_each_pair's_order": {"agree": 2, "disagree": 0, "too_close_to_tell": 1}, "mean_difference": 0.537, "mean_absolute_difference_as_percent_of_the_mean_size": 42.6, "mean_absolute_difference_in_changes_between_members_as_percent_of_their_mean_size": 38.6}, "CCSD(T) against ωB97M-V": {"on_each_member's_sign": {"agree": 3, "disagree": 0}, "on_each_pair's_order": {"agree": 2, "disagree": 0, "too_close_to_tell": 1}, "mean_difference": 0.36, "mean_absolute_difference_as_percent_of_the_mean_size": 28.6, "mean_absolute_difference_in_changes_between_members_as_percent_of_their_mean_size": 11.4}}}, {"quantity": "the threshold at 0 K of dissociative ionisation, in eV", "methods_and_checks": ["A threshold is the least energy that an electron has to bring for the parts at rest, with no barrier or resonance calculated, and a negative one means that the step gives out energy. Single points in PySCF, in a triple-zeta basis with diffuse functions (quadruple zeta for CCSD(T)), on ωB97X-D3(BJ) structures, with a shared spin–orbit shift and, unless the value is vertical, zero-point energy. A member may never have been made. Each ion has the lowest form that any start reached. Other isomers weren't searched for, and may lie lower. The check that follows covers only the members that are marked as within it. On 16 measured thresholds of dissociative ionisation (of halomethanes, three hydrides and three carbonyls), ωB97M-V is off by a mean of 0.25 eV (2.1%), which passes the limit of 3% that was set beforehand, as do its trends."], "members": [{"member": "e⁻ + IrOF4 → IrF4⁺ + O + 2 e⁻ (X = F)", "note": "The quintet of IrF4⁺ lies too close to its triplet to be sure of its spin. The singlet of IrF4⁺ lies too close to its triplet to be sure of its spin.", "ωB97M-V": 14.7, "PBE0-D3(BJ)": 14.62, "r²SCAN-D4": 14.65, "B2GP-PLYP-D3(BJ)": 14.89, "CCSD(T)": 14.89}, {"member": "e⁻ + IrOCl4 → IrCl4⁺ + O + 2 e⁻ (X = Cl)", "ωB97M-V": 12.29, "PBE0-D3(BJ)": 12.26, "r²SCAN-D4": 12.54, "B2GP-PLYP-D3(BJ)": 12.41, "CCSD(T)": 12.49}, {"member": "e⁻ + IrOBr4 → IrBr4⁺ + O + 2 e⁻ (X = Br)", "ωB97M-V": 11.78, "PBE0-D3(BJ)": 11.67, "r²SCAN-D4": 11.94, "B2GP-PLYP-D3(BJ)": 11.73, "CCSD(T)": 11.87}], "agreement": {"margin": 0.05, "all methods": {"on_each_member's_sign": {"agree": 3, "disagree": 0}, "on_each_pair's_order": {"agree": 3, "disagree": 0}}, "PBE0-D3(BJ) against ωB97M-V": {"on_each_member's_sign": {"agree": 3, "disagree": 0}, "on_each_pair's_order": {"agree": 3, "disagree": 0}, "mean_difference": -0.0733, "mean_absolute_difference_as_percent_of_the_mean_size": 0.6, "mean_absolute_difference_in_changes_between_members_as_percent_of_their_mean_size": 2.7}, "r²SCAN-D4 against ωB97M-V": {"on_each_member's_sign": {"agree": 3, "disagree": 0}, "on_each_pair's_order": {"agree": 3, "disagree": 0}, "mean_difference": 0.12, "mean_absolute_difference_as_percent_of_the_mean_size": 1.2, "mean_absolute_difference_in_changes_between_members_as_percent_of_their_mean_size": 10.3}, "B2GP-PLYP-D3(BJ) against ωB97M-V": {"on_each_member's_sign": {"agree": 3, "disagree": 0}, "on_each_pair's_order": {"agree": 3, "disagree": 0}, "mean_difference": 0.0867, "mean_absolute_difference_as_percent_of_the_mean_size": 0.9, "mean_absolute_difference_in_changes_between_members_as_percent_of_their_mean_size": 8.2}, "CCSD(T) against ωB97M-V": {"on_each_member's_sign": {"agree": 3, "disagree": 0}, "on_each_pair's_order": {"agree": 3, "disagree": 0}, "mean_difference": 0.16, "mean_absolute_difference_as_percent_of_the_mean_size": 1.2, "mean_absolute_difference_in_changes_between_members_as_percent_of_their_mean_size": 3.8}}}, {"quantity": "the threshold at 0 K of dissociative attachment, with the electron on what remains, in eV", "methods_and_checks": ["A threshold is the least energy that an electron has to bring for the parts at rest, with no barrier or resonance calculated, and a negative one means that the step gives out energy. Single points in PySCF, in a triple-zeta basis with diffuse functions (quadruple zeta for CCSD(T)), on ωB97X-D3(BJ) structures, with a shared spin–orbit shift and, unless the value is vertical, zero-point energy. A member may never have been made. Each ion has the lowest form that any start reached. Other isomers weren't searched for, and may lie lower. Thresholds of attachment aren't checked against measurements."], "members": [{"member": "e⁻ + IrOF4 → IrF4⁻ + O (X = F)", "note": "CCSD(T) is unsure, since its triples move it by 0.88 eV for this value.", "ωB97M-V": -1.88, "PBE0-D3(BJ)": -1.47, "r²SCAN-D4": -0.78, "B2GP-PLYP-D3(BJ)": -1.23, "CCSD(T)": -1.57}, {"member": "e⁻ + IrOCl4 → IrCl4⁻ + O (X = Cl)", "note": "ωB97M-V is 0.43 eV from CCSD(T) for this value, so the main value is unsure. CCSD(T) is unsure, since its triples move it by 0.86 eV for this value.", "ωB97M-V": -1.96, "PBE0-D3(BJ)": -1.49, "r²SCAN-D4": -0.84, "B2GP-PLYP-D3(BJ)": -1.21, "CCSD(T)": -1.52}, {"member": "e⁻ + IrOBr4 → IrBr4⁻ + O (X = Br)", "note": "ωB97M-V is 0.43 eV from CCSD(T) for this value, so the main value is unsure. CCSD(T) is unsure, since its triples move it by 0.85 eV for this value.", "ωB97M-V": -1.7, "PBE0-D3(BJ)": -1.23, "r²SCAN-D4": -0.6, "B2GP-PLYP-D3(BJ)": -0.86, "CCSD(T)": -1.27}], "agreement": {"margin": 0.05, "all methods": {"on_each_member's_sign": {"agree": 3, "disagree": 0}, "on_each_pair's_order": {"agree": 2, "disagree": 0, "too_close_to_tell": 1}}, "PBE0-D3(BJ) against ωB97M-V": {"on_each_member's_sign": {"agree": 3, "disagree": 0}, "on_each_pair's_order": {"agree": 2, "disagree": 0, "too_close_to_tell": 1}, "mean_difference": 0.45, "mean_absolute_difference_as_percent_of_the_mean_size": 24.4, "mean_absolute_difference_in_changes_between_members_as_percent_of_their_mean_size": 23.1}, "r²SCAN-D4 against ωB97M-V": {"on_each_member's_sign": {"agree": 3, "disagree": 0}, "on_each_pair's_order": {"agree": 3, "disagree": 0}, "mean_difference": 1.11, "mean_absolute_difference_as_percent_of_the_mean_size": 59.9, "mean_absolute_difference_in_changes_between_members_as_percent_of_their_mean_size": 7.7}, "B2GP-PLYP-D3(BJ) against ωB97M-V": {"on_each_member's_sign": {"agree": 3, "disagree": 0}, "on_each_pair's_order": {"agree": 2, "disagree": 0, "too_close_to_tell": 1}, "mean_difference": 0.747, "mean_absolute_difference_as_percent_of_the_mean_size": 40.4, "mean_absolute_difference_in_changes_between_members_as_percent_of_their_mean_size": 73.1}, "CCSD(T) against ωB97M-V": {"on_each_member's_sign": {"agree": 3, "disagree": 0}, "on_each_pair's_order": {"agree": 2, "disagree": 0, "too_close_to_tell": 1}, "mean_difference": 0.393, "mean_absolute_difference_as_percent_of_the_mean_size": 21.3, "mean_absolute_difference_in_changes_between_members_as_percent_of_their_mean_size": 50.0}}}]}